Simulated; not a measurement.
{"formula": "NaCN", "space_group": "Pmmn", "property": "effective masses", "method": {"name": "r²SCAN without spin–orbit coupling or phonons, as the bare bands' conductivity masses, averaged over each edge's carriers at 300 K", "program": "The DFT code and BoltzTraP2 26.3.1", "known_error": "We have no test on bands as narrow as its holes', whose masses depend strongly on the functional, and whose real carriers often hop as small polarons, while in our tests the electrons' masses of 12 semiconductors were 8% off HSE06's."}, "notes": ["A carrier's mass is the harmonic mean over directions.", "The distance to the next band is the least at one k-point, among the states within 0.1 eV of the edge.", "Coordinates of k are in the reciprocal axes of the conventional cell.", "The remaining notes are on the crystal's structure and ground state.", "The gap in r²SCAN is typically 20 to 30% too narrow, by our tests."], "caution": "Some of these results are doubtful; see the notes after them.", "values": {"electron_mass_mₑ": 2.0, "electron_masses_by_direction_mₑ": {"along a": 0.91, "along b": 3.6, "along c": 9.7}, "electron_density_of_states_mass_mₑ": 8.5, "effective_density_of_conduction_states_at_300_K_per_cm3": 6.3e+20, "conduction_bottom_at": "near k = (0.5, 0.5, 0.3)", "distance_to_the_next_conduction_band_eV": 0.0, "hole_mass_mₑ": 3.1, "hole_masses_by_direction_mₑ": {"along c": 2.1, "along b": 2.4, "along a": 10}, "hole_density_of_states_mass_mₑ": 5.2, "effective_density_of_valence_states_at_300_K_per_cm3": 3e+20, "valence_top_at": "near k = (0.16, 0, 0.5)", "distance_to_the_next_valence_band_eV": 0.34}, "structure": {"origin_choice": 2, "cell": {"a": 3.604, "b": 5.392, "c": 4.853}, "sites": [["Na", "2a", 0.25, 0.25, 0.2147], ["C", "2b", 0.25, 0.75, 0.3768], ["N", "2b", 0.25, 0.75, 0.1361]], "relaxed_in": "r²SCAN", "starting_structure": "a calculated one from the Materials Project"}, "ground_state": {"method": "r²SCAN", "program": "dft", "energy_above_hull_meV_per_atom": 191, "magnetic_order": "none"}, "notes_on_the_results": {"notes": ["Two bands meet at the conduction bottom.", "HSE06 puts the conduction bottom at zone-boundary point k = (0.5, 0.5, 0.5), so the electrons' masses may differ from these.", "The remaining notes are on the crystal's structure and ground state.", "Learned potentials relaxed some other structures of this formula and put them higher, and DFT didn't calculate them, so one may still be lower."]}, "run_times": {"this_property": ["r²SCAN single point with band energies, 6 runs (6 atoms, 120 k-points): from 6 s (bands at 105 k-points) to 9 s (bands at 320 k-points) on 4 vCPUs (AMD EPYC), summing to 46 s.", "BoltzTraP2, band interpolation and Boltzmann transport (6 atoms, 4 bands, 596 irreducible k-points): 7 s on 4 vCPUs (AMD EPYC).", "Together these used 3.5 vCPU-minutes."]}}